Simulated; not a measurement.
{"formula": "Zr4GaSi", "space_group": "P4/mcc", "property": "orbital make-up of the electronic states", "method": {"name": "r²SCAN, with Löwdin's projections of the states", "program": "our DFT code", "known_error": "In our tests on 61 crystals, our DFT code and VASP agreed within 0.05 eV on a centre and 1 point on a share nine times in ten, but another choice of orbitals often changes a share by 10 to 60% of itself, and typically moves a centre by 0.1 eV, or by 0.3 for an early metal's d and 0.7 for a metal's p."}, "notes": ["Our DFT code projects the states on free atoms' orbitals, made orthogonal by Löwdin's method, and our own script averages over energy, so counts and shares are approximate.", "A shell's centre is the mean energy of the middle 80% of its filled states, over all its element's atoms, and its marks are the means around their 10% and 90% points. Its count includes its share of the bonds, so a formally empty shell has one too.", "Energies are from the Fermi level, and states are counted down to −17 eV. A shell may have gaps between its marks, so its centre is a mean and needn't be a level. Weight in a distant band can pull a mark far out, and the centre too.", "Densities of states are of both spins, and are converged to about 5%, except beside narrow peaks and in dips. Those at the Fermi level are averaged over about 0.1 eV, so beside a steep edge they take in its tail.", "The rest of the states lies in shells that aren't named, such as most elements' outer s, or in no orbital, as between the atoms. Most metals' empty p shells aren't projected on, so their neighbours' counts and shares take in part of that weight."], "structure": {"cell": {"a": 6.668, "c": 5.364}, "sites": [["Zr", "8m", 0.1588, 0.3478, 0], ["Ga", "2a", 0, 0, 0.25], ["Si", "2c", 0.5, 0.5, 0.25]], "relaxed_in": "r²SCAN", "starting_structure": "a calculated one from the Alexandria database"}, "values": {"filled_shells": {"Zr 4d": {"electrons_per_atom": 3.1, "centre_eV": -1.22, "lower_mark_eV": -4.0, "upper_mark_eV": -0.3}, "Ga 4s": {"electrons_per_atom": 1.1, "centre_eV": -6.34, "lower_mark_eV": -8.0, "upper_mark_eV": -2.6}, "Ga 4p": {"electrons_per_atom": 2.5, "centre_eV": -2.01, "lower_mark_eV": -5.5, "upper_mark_eV": -0.4}, "Si 3p": {"electrons_per_atom": 3.0, "centre_eV": -2.76, "lower_mark_eV": -5.7, "upper_mark_eV": -1.0}}, "states_at_the_fermi_level_per_eV_per_atom": 0.77, "mean_states_per_eV_per_atom_in_ranges_from_the_fermi_level": {"−1.5 to 0 eV": 1.22, "−0.3 to 0 eV": 0.84, "0 to 0.3 eV": 0.56, "0 to 1.5 eV": 0.53}, "shares_at_the_fermi_level_percent": {"Zr 4d": 76, "Ga 4p": 8, "Si 3p": 4, "the rest": 12}, "states_at_the_fermi_level_per_eV_per_atom_of_its_element": {"Zr 4d": 0.88, "Ga 4s": 0.016, "Ga 4p": 0.36, "Si 3p": 0.19}}, "ground_state": {"method": "r²SCAN", "program": "our DFT code", "energy_above_hull_meV_per_atom": 1, "magnetic_order": "none"}, "notes_on_the_results": {"notes": ["Within 1.5 eV of the Fermi level the density of states, per eV and atom and averaged over about 0.1 eV, is highest (1.80) at −0.50 eV. It stays above half of that from −1.28 to −0.23 eV. Within 1.5 eV of the Fermi level it is lowest (0.35) at +0.55 eV."]}, "run_times": {"this_property": ["Our DFT code, r²SCAN single point with density of states (12 atoms, 252 k-points, 1,200-point k-mesh for the density of states): 26 s on 16 vCPUs (AMD EPYC)."]}}